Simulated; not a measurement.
{"formula": "Ca2MgRuO6", "space_group": "P2_1/c", "property": "surface energy and work function", "of": {"face": "(1 0 -1)", "termination": "O, with O at 0.52 Å beneath it as cut"}, "method": {"name": "r²SCAN on a slab", "program": "dft", "known_error": "In our r²SCAN tests on four faces of Fe and Ni, work functions were 0.25 to 1.0 eV too low, and Fe's mean surface energy matched measurement; other magnets' are untested."}, "notes": ["The slab was started in the crystal's magnetic order, and no other was tried at the face.", "The surface stress is rough: in our test on one face of a metal, it went from 0.8 to 1.9 N/m with the mesh and the thickness.", "The moments are sizes, for each element's outermost atoms, however deep those lie. Each is within a sphere whose radius is about 0.4 of its atom's shortest bond, so a change in that bond at the face changes the value by that alone.", "The cut isn't flat, but goes round some atoms.", "The cut breaks 18.9 Ca–O (2.33 to 2.66 Å) and 9.5 Mg–O (2.06 to 2.07 Å) bonds per nm², for the two new faces together.", "The slab is bare and stoichiometric. A learned potential (PET-OMat) chose its cut and starting positions, from which r²SCAN relaxed it. A reconstruction may have been missed, and no other thickness was tried.", "The remaining notes are on the crystal's structure and ground state.", "Without a U, r²SCAN can turn an insulating oxide or halide with moments into a metal.", "r²SCAN can give a metal moments that are too large, or that the real one lacks, and can choose the wrong order."], "caution": "The crystal's structure or ground state is in some doubt; see the notes after the results.", "values": {"surface_energy_J_per_m2": 1.13, "work_function_eV": 5.52, "tensile_surface_stress_averaged_over_directions_N_per_m": -0.2, "outer_atoms_move_out_from_slab_middle_A": {"O": -0.08}, "moment_within_spheres_of_topmost_atoms_μB": {"Ru": 0.61}, "their_moment_within_spheres_in_the_crystal_μB": {"Ru": 1.09}}, "structure": {"cell": {"a": 5.368, "b": 5.527, "c": 9.341, "beta": 125.1}, "sites": [["Ca", "4e", 0.2609, 0.0545, 0.7483], ["Mg", "2a", 0, 0, 0], ["Ru", "2d", 0.5, 0, 0.5], ["O", "4e", 0.1716, 0.0244, 0.2586], ["O", "4e", 0.2563, 0.6962, 0.0446], ["O", "4e", 0.3559, 0.2148, 0.0472]], "relaxed_in": "r²SCAN", "starting_structure": "a calculated one from the Alexandria database", "slab": {"atoms": 40, "thickness_A": 10.7, "surface_cell": {"a": 5.53, "b": 7.64, "gamma": 90.0}}}, "ground_state": {"method": "r²SCAN", "program": "dft", "energy_above_hull_meV_per_atom": 0, "magnetic_order": "ferromagnetic"}, "notes_on_the_results": {"notes": ["The remaining notes are on the crystal's structure and ground state.", "The ground state leaves out spin–orbit coupling, which is strong on Ru, and can change or remove the moments, and with them the order and any gap."]}, "run_times": {"this_property": ["The learned potential PET-OMat, first guess at the structure, which DFT may not use (20 atoms): 7 s on 4 vCPUs (AMD EPYC).", "The learned potential PET-OMat, screening and relaxations of candidate slabs, 3 runs (at most 96 atoms): from 1.9 min (1 face) to 6.4 min (14 faces) on 16 vCPUs, summing to 11 min.", "r²SCAN relaxation in a fixed cell, 3 runs (40 atoms, spin-polarised, cell with vacuum): from 1.8 min (35 k-points, 5 steps) to 2.7 min (49 k-points, 5 steps) on 16 vCPUs (AMD EPYC), summing to 6.5 min.", "r²SCAN single point, 6 runs (spin-polarised): from 58 s (20 atoms, 1,056 k-points) to 3.7 min (40 atoms, 110 k-points, cell with vacuum) on 16 vCPUs (AMD EPYC), summing to 13 min.", "r²SCAN single point with band energies (40 atoms, 88 k-points, bands at 29 k-points, spin-polarised, cell with vacuum): 4.1 min on 16 vCPUs (AMD EPYC).", "Together these used 9.3 vCPU-hours.", "These runs were for 3 cuts of its faces together."]}}